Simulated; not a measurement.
{"property": "binding of a point defect to a dislocation", "host": "GaP", "host_structure": "zinc-blende", "dislocation": "30° Shockley partial", "burgers_vector": "1/6⟨112⟩, 2.23 Å long", "line": "⟨110⟩", "glide_plane": "{111}", "core": "Ga core", "form": "glide set, with its core atoms paired along the line", "defect": "S in place of P", "series": ["Substitutes for P, and its vacancy, at the 30° Shockley partial (Ga core) in GaP, by defect", "S in place of P at the dislocations of GaP, by dislocation"], "definition": "The defect's energy in the perfect crystal less that at its best place found at the core, each over the same cell without it, so that a positive value means attraction. The defect is defined by the atoms added and removed, and may take any shape. The main value has the Fermi level at the middle of each method's own gap, and on each side the charge that HSE06 makes stable there, among those found. The cores' own bands keep their filling.", "cell": "A periodic cell of 576 atoms, 15.4 Å long along the line, has two straight dislocations of opposite sign, joined by a ribbon of intrinsic stacking fault. Each lies 19 Å from the nearest other, and the cell was strained to cancel its mean stress, except along the line. The two cores are chemically unlike, and can carry opposite charges, which shifts each one's electrostatic potential. One dislocation takes the defect.", "method": "Plane-wave PAW DFT in our DFT code, at 0 K, with no vibrations or spin–orbit coupling. Every run has a cutoff of 330 eV (the middle of its fade, and below the program's default for many elements) and Gaussian smearing of 0.01 eV. r²SCAN relaxed the structures, at its own lattice. The values in HSE06 and a dielectric-dependent r²SCAN hybrid (10.7% exact exchange, which is 1/ε∞ in r²SCAN) are single points on those. Each supercell's energy follows our DFT code's search for lower electronic states, magnetic ones included. The reference is a perfect supercell of 576 atoms with the same length along the line. Forces are under 0.02 eV/Å, at the k-point (¼, ¼, ¼). Charged cells have Kumagai and Oba's correction, with r²SCAN's static permittivity (a mean of 11.4), and the two cells are aligned by the potential at the atoms farthest from the cores. A charge counts only where our own test finds its carriers bound to the defect, and not spread through the cell or along a core. A carrier that only a hybrid's own relaxation would trap is missed.", "search": "At the core the learned potential PET-MAD made 68 relaxations, from unlike sites and from random leaps. At each charge of the main search another learned potential relaxed 48 starts. DFT relaxed 19 structures: the lowest of those and some sites picked for their strain or bonding, and at other charges its own lowest and some with a bond opened. The perfect crystal was searched likewise, with 4 in DFT.", "known_errors": "This kind of calculation missed its small check against measurements. In Si, r²SCAN binds neutral O 44% and neutral B 90% more strongly than measured, and neutral Au 53% more weakly, though measurements average over sites. A weaker check of sites, mostly against images of nitride alloys, passed with 9 of 10: in eight cases in GaN, AlN and diamond (four from one experiment) r²SCAN puts the solute on the observed side of the core, as its size alone would, and in GaN it picks the dislocation that gathers more Al, but not the one that gathers more Mg. Binding energies in other hosts, and the charge levels, are unchecked. In 15 repeats, a cell with 1.8 times the atoms changed r²SCAN's binding by 0.025 eV (3%) on average, and by up to 0.08 eV (20%) for a charged dopant in GaAs. In 5, a longer line changed it by 0.016 eV (1%) on average. In 29 random cases, two searches from different seeds, one twice as wide and neither with exchanges of atoms, gave main values within 0.05 eV in 25. For a vacancy and an interstitial in SiC they differed by 0.6 and 0.7 eV (19 and 66%). In 6 cases the energy at some charge differed by over 0.1 eV, so the other charges and the levels are less sure. On 67 bindings in 14 semiconductors, r²SCAN in VASP differed by 0.024 eV (2%) on average, and at most by 0.18 eV (43%), for Cu in InP. That leaves out five in which VASP ended in another spin state, and those in which it gave no value. In 58 tests of r²SCAN, PBEsol and RPBE on small cells, these settings gave forces within 0.5% of those at 600 eV with the default cores.", "doubts": ["A charged defect's binding here includes the electrostatic potential of a charged line, which depends on the distance to the other core, and in a real crystal on its screening."], "charge": {"at_the_core": 1, "in_the_perfect_crystal": 1}, "binding_energy_eV": {"r²SCAN": 0.41, "HSE06": 0.42, "dielectric-dependent r²SCAN hybrid": 0.42}, "agreement": "All find attraction. They span 0.01 eV, or 2% of their mean size.", "by_charge": {"+2": {"r²SCAN at the core": "4 Ga at 2.38–2.45 Å, 1.0 μB, but not stable while the clean core is neutral, so the core itself may hold these carriers", "r²SCAN in the perfect crystal": "not calculated"}, "+1": {"r²SCAN at the core": "4 Ga at 2.39–2.45 Å, 0.0 μB", "r²SCAN in the perfect crystal": "4 Ga at 2.45 Å, 0.0 μB", "binding_eV": {"r²SCAN": 0.41, "HSE06": 0.42}}, "0": {"r²SCAN at the core": "changes the other dislocation's bonds, probably by passing carriers to it", "r²SCAN in the perfect crystal": "leaves electrons in a band"}, "−1": {"r²SCAN at the core": "changes the other dislocation's bonds, probably by passing carriers to it", "r²SCAN in the perfect crystal": "leaves electrons in a band"}}, "charge_levels": {"about": "Transitions between the charges that count, in eV above the perfect crystal's valence edge, so with no shallow, hydrogen-like ones. HSE06 has only the charges that r²SCAN makes stable in or near its gap, at the core or in the crystal. The core's are given only within the window in which the clean core stays neutral, as judged by the clean array's bands and by opening a bond to trap two carriers.", "r²SCAN": {"crystal's_gap": 1.85, "in_the_perfect_crystal": "none found", "window": [0.42, 1.47], "at_the_core": "none found", "binding_eV_with_the_Fermi_level_at_the_window's_ends": [0.41, 0.41]}, "HSE06": {"crystal's_gap": 2.23, "in_the_perfect_crystal": "none found", "window": [0.71, 1.96], "at_the_core": "none found", "binding_eV_with_the_Fermi_level_at_the_window's_ends": [0.42, 0.42]}}, "by_place": {"about": "r²SCAN's binding at each unlike place that it relaxed, with the charge +1 there and in the perfect crystal.", "columns": ["x from the core's middle (Å)", "y", "the clean site's volume (% over the crystal's)", "nearest atoms", "binding (eV)"], "rows": [[0.1, 3.0, -0.7, "4 Ga at 2.39–2.45 Å", 0.41], [0.1, 3.0, -0.3, "4 Ga at 2.39–2.46 Å", 0.4], [2.2, -0.3, 0.2, "4 Ga at 2.40–2.48 Å", 0.38], [-1.9, -0.2, 7.9, "4 Ga at 2.43–2.52 Å", 0.3], [2.0, -0.2, 8.5, "4 Ga at 2.44–2.51 Å", 0.29], [-1.0, 6.2, -2.5, "4 Ga at 2.40–2.45 Å", 0.19], [-0.4, -3.4, 4.5, "4 Ga at 2.38–2.68 Å", 0.1], [8.5, -9.8, 0.0, "4 Ga at 2.45–2.46 Å", -0.01, "between the dislocations"]]}, "structures_in_r²SCAN": {"about": "Of the main states. Atoms are given in Å from the guest, with z along the line, and at the core y normal to {111}. The crystal's nearest neighbours are 2.36 Å apart. A Löwdin charge depends on its basis, and suits only a comparison of the two places.", "clean_core": {"period_ang": 7.71, "in_7.71_ang_of_line": {"rings_of_3_4_5_or_7_atoms": {"5": 3}, "atoms_without_their_four_usual_neighbours": {"Ga bonded to 1 Ga and 3 P": 2}}, "shortest_and_longest_bonds_ang": {"Ga–P": [2.32, 2.46], "Ga–Ga": [2.48, 2.48]}, "least_and_greatest_bond_angle_deg": [88, 128]}, "at_the_core": {"ang_from_the_core's_middle": 3.0, "side": "the extra half-plane's (compressed)", "clean_site's_Voronoi_volume_percent_over_the_crystal's": -0.7, "clean_site's_neighbours": {"Ga": 4}, "electron's_potential_energy_at_the_clean_site_over_the_far_atoms'_eV": 0.42, "nearest_atoms": "4 Ga at 2.39–2.45 Å", "ang_off_its_site": 0.03, "host_atoms_that_moved_over_0.3_bonds": 0, "Lowdin_charge_e": -0.08, "moment_added_to_the_cell_muB": 0.0, "charge_correction_eV": 0.07, "atoms": ["S 0.00 0.00 0.00", "Ga -1.09 0.71 -2.00", "Ga 2.29 0.71 -0.19", "Ga 0.00 -2.34 0.68", "Ga -1.12 0.80 2.02", "P -3.23 -0.15 -1.77", "P 3.28 -0.17 1.71", "P -1.07 3.05 -1.93", "P 2.24 3.05 -0.14", "P 1.91 -3.25 -0.39", "P -1.09 3.10 1.91", "P 0.05 -0.04 3.83", "P -3.24 -0.17 2.07", "P 0.05 -0.06 -3.89", "Ga 0.06 -2.28 3.16", "P -2.07 -3.30 0.26", "P 3.28 -0.14 -2.15"]}, "in_the_perfect_crystal": {"nearest_atoms": "4 Ga at 2.45 Å", "ang_off_its_site": 0.0, "host_atoms_that_moved_over_0.3_bonds": 0, "Lowdin_charge_e": -0.1, "moment_added_to_the_cell_muB": 0.0, "charge_correction_eV": 0.07, "atoms": ["S 0.00 0.00 0.00", "Ga 2.31 0.82 0.00", "Ga -1.16 0.82 2.00", "Ga -1.16 0.82 -2.00", "Ga 0.00 -2.45 0.00", "P -1.11 3.16 -1.92", "P -3.35 -0.01 -1.92", "P -1.11 3.16 1.92", "P -3.35 -0.01 1.92", "P 3.33 -0.01 1.94", "P 2.22 3.16 0.00", "P 1.12 -3.14 1.94", "P 3.33 -0.01 -1.94", "P -2.24 -3.14 0.00", "P 1.12 -3.14 -1.94", "P 0.01 -0.01 -3.86", "P 0.01 -0.01 3.86"]}}, "run_times": ["r²SCAN relaxation of the host alone in the dipole's cell, with a search for lower electronic states, in our DFT code (576 atoms): 46 s on one H200.", "a search of a defect's sites and shapes, with the learned potential PET-MAD, 2 runs (576 atoms): 163 to 235 s each on 16 vCPUs (AMD EPYC, Intel Xeon).", "r²SCAN relaxation of the defect in the dipole's cell, with a search for lower electronic states, in our DFT code, 19 runs (576 atoms): 42 to 140 s each on one H100.", "relaxations with a learned potential, and not DFT, 7 runs (576 atoms): 4 to 8 s each on one shared H100.", "HSE06 single point of the defect in the dipole's cell, with a search for lower electronic states, in our DFT code, 2 runs (576 atoms): 88 to 91 s each on one H100.", "HSE06 single point of the host alone in the dipole's cell, with a search for lower electronic states, in our DFT code (576 atoms): 86 s on one H100.", "r²SCAN relaxation of carriers that the clean core traps, in the dipole's cell, with a search for lower electronic states, in our DFT code, 2 runs (576 atoms): 43 to 76 s each on one H100.", "HSE06 single point of carriers that the clean core traps, in the dipole's cell, with a search for lower electronic states, in our DFT code (576 atoms): 87 s on one H100.", "dielectric-dependent r²SCAN hybrid single point of the defect in the dipole's cell, with a search for lower electronic states, in our DFT code (576 atoms): 121 s on one H100.", "dielectric-dependent r²SCAN hybrid single point of the host alone in the dipole's cell, with a search for lower electronic states, in our DFT code (576 atoms): 116 s on one H200.", "r²SCAN relaxation of the host alone in the perfect supercell, with a search for lower electronic states, in our DFT code (576 atoms): 35 s on one H200.", "r²SCAN relaxation of the defect in the perfect supercell, with a search for lower electronic states, in our DFT code, 4 runs (576 atoms): 41 to 112 s each on one H100.", "HSE06 single point of the defect in the perfect supercell, with a search for lower electronic states, in our DFT code (576 atoms): 90 s on one H100.", "HSE06 single point of the host alone in the perfect supercell, with a search for lower electronic states, in our DFT code (576 atoms): 79 s on one H200.", "dielectric-dependent r²SCAN hybrid single point of the defect in the perfect supercell, with a search for lower electronic states, in our DFT code (576 atoms): 124 s on one H100.", "dielectric-dependent r²SCAN hybrid single point of the host alone in the perfect supercell, with a search for lower electronic states, in our DFT code (576 atoms): 112 s on one H200."]}